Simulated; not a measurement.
{"formula": "YbGa4", "space_group": "C2/m", "property": "Seebeck coefficient against doping and temperature", "of": {"carriers": "holes"}, "method": {"name": "Boltzmann equation at a constant relaxation time, on HSE06's bands with spin–orbit coupling, as our own script fitted them to its levels and r²SCAN's", "program": "The DFT code and BoltzTraP2 26.3.1", "known_error": "In our tests on five undoped semimetals at 300 K, it had the wrong sign in two, and missed the measured coefficients by 8 to 79 μV/K, while it gave another, Fe₂VAl, a false gap of about 1 eV. In later tests with the DFT code on ScAs and WSi₂, whose bands overlap by over 1 eV, it had the right signs, and missed their small coefficients by up to 7 μV/K. Our only test on a doped crystal whose bands overlap by over 0.1 eV in r²SCAN was Cu₃SbSe₄, which is really a semiconductor, and there it missed measured coefficients by up to 370 μV/K."}, "notes": ["Each mass is that of one parabolic band with as many holes and the same conductivity or Seebeck coefficient. Those are of the holes alone, and count the undoped crystal's own among them.", "The values without an axis are for grains of all orientations side by side. In so low a symmetry the axes are the conductivity's principal ones, which are found anew at each doping and temperature.", "While one sign of carrier conducts, the coefficient depends on how the relaxation time changes with energy, and not on its length. The second set of values has scattering in proportion to the density of states, which in doped crystals missed measurements by more, nearly always falling short, and sometimes had the wrong sign. Among undoped semimetals it had the measured sign in CoSi, NbP, NbAs, TaAs and ScAs, but on r²SCAN's bands not in Fe₂VAl.", "Doping only moves the Fermi level in the static crystal's bands, which is crude at 10²¹ per cm³. Phonon drag and polarons are left out, and whether the crystal can be so doped or so heated isn't calculated.", "The remaining notes are on the crystal's structure and ground state.", "r²SCAN binds trivalent Yb too weakly, by about 0.6 eV for each Yb atom beyond its usual error, and divalent YbCl₂ by 0.4, in our tests against measurement. It also puts Yb's filled 4f levels too high, which narrows the gap of a compound of divalent Yb or closes it."], "caution": "Some of these results are doubtful; see the notes after them.", "values": {"seebeck_coefficient_microvolt_per_K": null}, "structure": {"cell": {"a": 6.074, "b": 6.045, "c": 6.025, "beta": 119.03}, "sites": [["Yb", "2a", 0, 0, 0], ["Ga", "4h", 0, 0.2313, 0.5], ["Ga", "4i", 0.4056, 0, 0.7702]], "relaxed_in": "r²SCAN", "starting_structure": "a measured one from the Crystallography Open Database"}, "ground_state": {"method": "r²SCAN", "program": "dft", "energy_above_hull_meV_per_atom": 0, "magnetic_order": "none"}, "notes_on_the_results": {"notes": ["The fit to HSE06's levels misses by more than our check allows. The interpolation misses further points by about 58 meV and puts a band edge 61 meV beyond every calculated level, which is more than our check allows. So the figures are only a guide, and aren't counted as this crystal's values.", "The bands are r²SCAN's, corrected by a fit to HSE06's own levels at 103 k-points. Near the edges the fit misses a point that is left out of it by about 74 meV, on average.", "The bands have an overlap of 1.00 eV, against an overlap of 0.40 eV in r²SCAN with spin–orbit coupling. A narrow gap or an overlap can change much with the method, and these results with it. HSE06 was made self-consistent on a thin k-mesh, which can widen a narrow gap by about 0.05 eV. HSE06 places f bands only roughly, so these results would be unreliable if the narrow f bands of Yb lay near a band edge, which this calculation doesn't tell.", "Within 0.3 eV of their top, the valence bands have maxima at a point near k = (0.2, 0.01, −0.58) (2 valleys), at a point near k = (0.19, 0, 0.31) (2 valleys), at a point near k = (0, 0.19, 0.5) (2 valleys, 0.04 eV lower), at a point near k = (0.31, 0, 0.24) (2 valleys, 0.10 eV lower) and further off at other points. Here k is in the reciprocal axes of the conventional cell. Near the valence band's top the fit misses one of HSE06's own levels by 26 meV, so a valley there may be only the fit's, and the holes' masses and coefficients may be well off. Near the conduction band's bottom the fit misses one of HSE06's own levels by 37 meV. Valleys with a barrier of under 15 meV between them count as one.", "BoltzTraP2 interpolated the bands from 646 k-points that symmetry leaves distinct, and misses further points in and around the overlap by about 58 meV.", "If the real crystal has a gap, even HSE06 may leave it too narrow or closed, since the structure was relaxed without one, which can move the bonds that set it.", "The undoped crystal's own electrons and holes change the coefficient by 10 μV/K or more up to 10²¹ per cm³ at 300 K, up to 10²¹ at 600 K and up to 10²¹ at 900 K, and the second set's often at heavier doping and lower temperature too. Those values, of which some even have their sign reversed, hang on the overlap, and on giving electrons and holes the same relaxation time.", "The undoped values hang on the overlap, and the coefficient above all on the assumption that electrons and holes have the same relaxation time. At 300, 600 and 900 K the two sets disagree even in its sign, so the bands alone don't settle it.", "The highest power factor is sought among the dopings of 10¹⁷ to 10²¹ per cm³ that give the coefficient the carriers' own sign, and leave the Fermi level within 0.5 eV of the overlap. At 300, 600 and 900 K it is still rising at one of those limits. At 300, 600 and 900 K its coefficient is under 100 μV/K in size, so the carriers' own conduction of heat would leave a poor thermoelectric.", "The remaining notes are on the crystal's structure and ground state.", "Spin–orbit coupling takes the ground state's density of states at the Fermi level from 0.24 to 0.37 per eV per atom."]}, "run_times": {"this_property": ["r²SCAN+SOC single point with band energies, 8 runs (5 atoms, 512 k-points): from 13 s (bands at 15 k-points) to 20 s (bands at 115 k-points) on 16 vCPUs (AMD EPYC), summing to 2.4 min.", "Gaussian-process model of a hybrid's correction to the bands, 5 runs: 1 to 4 s each on 4 vCPUs (AMD EPYC), summing to 10 s.", "HSE06+SOC single point with band energies, 4 runs (5 atoms, 45 k-points, light settings): from 4.3 min to 6.4 min (both of those: bands at 20 k-points) on 16 vCPUs (AMD EPYC), summing to 22 min.", "BoltzTraP2, band interpolation and Boltzmann transport (5 atoms, 10 bands, 646 irreducible k-points): 13 s on 4 vCPUs (AMD EPYC).", "BoltzTraP2, band interpolation and search for valleys (5 atoms, 10 bands, 646 irreducible k-points): 7 s on 4 vCPUs (AMD EPYC).", "Together these used 6.5 vCPU-hours."]}}